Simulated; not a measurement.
{"conductor": "NiSi (MnP type)", "space_group": "Pnma", "boundary": "(011) twin boundary", "disorientation_deg": 62, "guest": "Cl in place of Si", "series": ["The resistance that guests add to the (011) twin boundary of NiSi (MnP type)", "The resistance that Cl adds to conductors' grain boundaries"], "method": "Landauer transmission at zero bias between two semi-infinite perfect crystals, from plane-wave PAW DFT in our DFT code, in r²SCAN, PBEsol and LAK (the meta-GGA of Lebeda, Aschebrock and Kümmel), all on one structure. The junction's potential comes from a slab of 140 atoms, with about 15 Å or more of each crystal, k-points that span 38 Å or more, a Gaussian smearing of 0.1 eV and no search for lower electronic states. Each crystal's potential comes from a bulk run of its own. The plane waves fade out smoothly around 480 eV in r²SCAN, 390 eV in PBEsol and 570 eV in LAK. The conductance per area, G, is averaged over the electrons' energies at 300 K, with the atoms at rest, and is summed over 795 inequivalent k-points in r²SCAN, which the program refined. With G₁ and G₂ the perfect crystals' ballistic conductances, the specific resistance is 1/G − (1/G₁ + 1/G₂)/2, a formula that takes the arriving electrons' directions to be randomised. 1 fΩ m² is 10⁻¹⁵ Ω m². Those sizes and methods are of the cell with 3.01 guests per nm². The clean boundary has the same cutoffs, in its own repeat.", "structure_found_by": "The clean boundary is flat, ordered and at 0 K. 854 trials on interatomic potentials, ranked by the learned potential PET-MAD, proposed its forms, at the crystal's own composition. r²SCAN relaxed the best in a periodic bicrystal, whose boundaries are about 14 Å apart, and this is the lowest that ended soundly, or the simplest that ties with it. It was then set between two perfect crystals at r²SCAN's lattice, which were held at the offset of that bicrystal's grains, and r²SCAN relaxed the 20 Å between them again, in a slab with about 7 Å or more of each. At 1.51 guests per nm², a learned potential proposed the guest's sites, r²SCAN relaxed 4 of them, and the lowest sound one was taken. Each denser cell starts from that site in a smaller repeat, with no new search, so it needn't be the lowest form at its coverage, and whether it would form wasn't calculated. Every cell was relaxed as a bicrystal with guests at one of its two boundaries, whose grains could part and slide, and then between perfect crystals as the clean one was. The guests are an ordered array, and not a random one. The dilute guest had no moment over 0.1 μB, so no cell has spin.", "tests": "On 15 ordered grain boundaries in 11 conductors, 25 Å of each crystal in the slab changed the resistance by at most 0.5%. Relaxing a region about 10 Å thicker around each of those boundaries changed its resistance by at most 2%. As a second code, SIESTA with TBtrans repeated 200 of our smaller ordered boundaries in PBEsol, on the same structures and by the same formula. Of those, 95 had a guest, and 183 were drawn at random. It gave no result on 2 more. Our DFT code's whole resistance differed from SIESTA's by a median 1.3%, and by at most 20%. In seven null tests, in which the guest was the host's own atom in a shaken supercell, the resistance came within 1.5% of the clean boundary's, and our margin for a real change is twice that. Without the refined run, what the guests add in the main method moved by a median 0.2% of the clean boundary's resistance, and by at most 3%, in 51 cells of 19 cases. A null test at copper's coherent twin was then 3.6% off, so without that run the margin is 7% at a boundary that reflects under a tenth.", "lab_check": "We found no usable measurement of what a known amount of an impurity adds to a boundary's resistance. On elemental metals' clean boundaries this method missed its lab check, as in earlier studies, since real polycrystals resisted up to several times as much.", "the_dilute_site": {"about": "In r²SCAN, PBEsol and RPBE, on r²SCAN's structures, scaled to each method's lattice, at a fixed length and at 0 K. A negative energy favours the boundary over the guest's lowest such site in the bulk. In 20 tests, twice the area moved such an energy by about 0.04 eV on average (3 to 6% of the mean size), and by 0.2 eV at most. The lab check above isn't of these energies.", "sort": "in place of Si", "distance_from_the_boundary's_plane_A": 1.96, "segregation_energy_eV": {"r²SCAN": -0.37, "PBEsol": -0.35, "RPBE": -0.32}}, "by_coverage": [{"guests_per_nm2": 1.51, "guests'_spacing_along_their_rows_and_between_those_A": [8.3, 8.0], "doubts": ["Some of these results are doubtful; see the notes after them."], "results": {"r²SCAN": {"specific_resistance_fOhm_m2": 2.04, "conductance_per_fOhm_m2": 0.2622, "perfect_crystal's_ballistic_conductance_per_fOhm_m2": 0.563, "percent_of_channels_reflected": 53.4, "program's_estimate_of_the_k_sum's_error_in_the_conductance_percent": 0.7}, "PBEsol": {"specific_resistance_fOhm_m2": 1.93, "conductance_per_fOhm_m2": 0.2712, "perfect_crystal's_ballistic_conductance_per_fOhm_m2": 0.57, "percent_of_channels_reflected": 52.4, "program's_estimate_of_the_k_sum's_error_in_the_conductance_percent": 0.7}, "LAK": {"specific_resistance_fOhm_m2": 2.11, "conductance_per_fOhm_m2": 0.2564, "perfect_crystal's_ballistic_conductance_per_fOhm_m2": 0.559, "percent_of_channels_reflected": 54.2, "program's_estimate_of_the_k_sum's_error_in_the_conductance_percent": 0.7}}, "clean_boundary's_specific_resistance_fOhm_m2": {"r²SCAN": 1.84, "PBEsol": 1.78, "LAK": 1.89}, "added_resistance_fOhm_m2": {"r²SCAN": 0.2, "PBEsol": 0.15, "LAK": 0.23}, "added_as_percent_of_the_clean": {"r²SCAN": 11, "PBEsol": 9, "LAK": 12}, "agreement": "All 3 methods with a value have it raise the resistance, by 9% to 12%.", "in_r²SCAN": {"guest's_neighbours_within_1.25_times_its_shortest_bonds_A": {"Ni": [2.25, 2.26, 2.31, 2.47, 2.59, 2.78]}, "widening_over_the_clean_boundary_A": 0.07, "grains'_slide_from_the_start_A": 0.04, "largest_change_in_a_distance_under_3.5_A_from_the_start_A": 0.02, "guest's_Bader_charge_e": -0.58}, "notes_on_the_results": {"doubts": ["In r²SCAN and PBEsol and LAK this cell or the clean one lacks the second, refined self-consistent run, so their difference is less sure."]}}, {"guests_per_nm2": 3.01, "guests'_spacing_along_their_rows_and_between_those_A": [5.1, 6.5], "doubts": ["Some of these results are doubtful; see the notes after them."], "results": {"r²SCAN": {"specific_resistance_fOhm_m2": 2.13, "conductance_per_fOhm_m2": 0.2561, "perfect_crystal's_ballistic_conductance_per_fOhm_m2": 0.563, "percent_of_channels_reflected": 54.5, "program's_estimate_of_the_k_sum's_error_in_the_conductance_percent": 0.6}, "PBEsol": {"specific_resistance_fOhm_m2": 2.03, "conductance_per_fOhm_m2": 0.264, "perfect_crystal's_ballistic_conductance_per_fOhm_m2": 0.57, "percent_of_channels_reflected": 53.7, "program's_estimate_of_the_k_sum's_error_in_the_conductance_percent": 0.6}, "LAK": {"specific_resistance_fOhm_m2": 2.2, "conductance_per_fOhm_m2": 0.2509, "perfect_crystal's_ballistic_conductance_per_fOhm_m2": 0.56, "percent_of_channels_reflected": 55.2, "program's_estimate_of_the_k_sum's_error_in_the_conductance_percent": 0.7}}, "clean_boundary's_specific_resistance_fOhm_m2": {"r²SCAN": 1.84, "PBEsol": 1.78, "LAK": 1.89}, "added_resistance_fOhm_m2": {"r²SCAN": 0.29, "PBEsol": 0.25, "LAK": 0.31}, "added_as_percent_of_the_clean": {"r²SCAN": 16, "PBEsol": 14, "LAK": 17}, "agreement": "All 3 methods with a value have it raise the resistance, by 14% to 17%.", "in_r²SCAN": {"guest's_neighbours_within_1.25_times_its_shortest_bonds_A": {"Ni": [2.25, 2.25, 2.31, 2.46, 2.6, 2.75]}, "widening_over_the_clean_boundary_A": 0.18, "grains'_slide_from_the_start_A": 0.11, "largest_change_in_a_distance_under_3.5_A_from_the_start_A": 0.16, "guest's_Bader_charge_e": -0.58}, "notes_on_the_results": {"doubts": ["In r²SCAN and PBEsol and LAK this cell or the clean one lacks the second, refined self-consistent run, so their difference is less sure."]}}], "the_boundary": {"about": "In r²SCAN, for the clean boundary in the periodic bicrystal. A bond joins unlike atoms within 2.94 Å. An atom is disturbed if its neighbours lie, as a root mean square, over a tenth of the shortest bond from their places in either grain.", "lattice_constants_A": [5.111, 3.345, 5.569], "energy_J_m2": 0.279, "excess_volume_A3_per_A2": 0.04, "repeat's_area_A2": 33.2, "the_boundary's_plane_is": "a glide plane", "disturbed_atoms_per_nm2": 12.0, "net_bonds_missing_per_nm2": 0.0, "shortest_distances_A": {"bicrystal": {"Ni–Ni": 2.6, "Ni–Si": 2.22, "Si–Si": 2.59}, "bulk": {"Ni–Ni": 2.64, "Ni–Si": 2.26, "Si–Si": 2.65}}}, "structure_at_3.01_guests_per_nm2": {"guest's_place_among_the_atoms_between_counted_from_0": 23, "repeat_in_the_plane_A": [[5.111, 0.0, 0.0], [0.0, 6.4961, 0.0]], "lower_crystal": {"fills_the_heights_below_A": 4.311, "vectors_A": [[5.111, 0.0, 0.0], [0.0, 6.4961, 0.0], [0.0, 1.7221, 2.8673]], "atoms_A": [["Ni", 3.88, 1.146, 8.437], ["Ni", 6.357, 4.394, 8.437], ["Ni", 8.912, 3.811, 8.787], ["Ni", 6.435, 0.563, 8.787], ["Si", 4.754, 4.037, 6.701], ["Si", 5.482, 2.511, 9.568], ["Si", 8.038, 0.92, 10.523], ["Si", 7.31, 2.446, 7.656]]}, "atoms_between_A": [["Si", 2.93, 3.952, 4.791], ["Si", 2.197, 0.706, 4.79], ["Ni", 3.876, 5.897, 5.577], ["Ni", 1.245, 2.657, 5.575], ["Ni", 3.798, 2.069, 5.914], ["Ni", 1.323, 5.31, 5.908], ["Si", 0.373, 0.768, 6.684], ["Si", 4.753, 4.01, 6.716], ["Si", 2.2, 2.416, 7.661], ["Si", 2.929, 5.651, 7.666], ["Ni", 3.881, 1.112, 8.423], ["Ni", 1.242, 4.347, 8.443], ["Ni", 1.328, 0.527, 8.758], ["Ni", 3.814, 3.775, 8.817], ["Si", 4.765, 5.753, 9.563], ["Si", 0.373, 2.445, 9.623], ["Si", 2.212, 4.083, 10.5], ["Si", 2.862, 0.886, 10.51], ["Ni", 1.276, 6.054, 11.318], ["Ni", 3.836, 2.703, 11.353], ["Ni", 3.713, 5.558, 11.57], ["Ni", 1.366, 2.207, 11.719], ["Si", 4.792, 0.874, 12.481], ["Cl", 0.039, 4.112, 12.524], ["Si", 2.23, 5.757, 13.494], ["Si", 2.886, 2.462, 13.565], ["Ni", 1.208, 1.149, 14.42], ["Ni", 1.198, 3.819, 14.497], ["Ni", 3.787, 0.523, 14.504], ["Ni", 3.659, 4.377, 14.817], ["Si", 0.317, 5.75, 15.472], ["Si", 4.692, 2.44, 15.477], ["Si", 2.745, 0.929, 16.448], ["Si", 2.103, 4.175, 16.504], ["Ni", 3.78, 5.508, 17.239], ["Ni", 1.132, 2.232, 17.284], ["Ni", 3.701, 2.825, 17.557], ["Ni", 1.215, 6.063, 17.597], ["Si", 4.638, 0.882, 18.366], ["Si", 0.251, 4.13, 18.373], ["Si", 2.825, 5.739, 19.324], ["Si", 2.115, 2.488, 19.334], ["Ni", 1.142, 0.543, 20.102], ["Ni", 3.779, 3.794, 20.107], ["Ni", 1.222, 4.371, 20.463], ["Ni", 3.698, 1.118, 20.471], ["Si", 0.264, 2.424, 21.237], ["Si", 4.655, 5.672, 21.239], ["Si", 2.094, 0.773, 22.193], ["Si", 2.827, 4.02, 22.195], ["Ni", 1.144, 5.322, 22.98], ["Ni", 3.776, 2.07, 22.985], ["Ni", 1.221, 2.659, 23.318], ["Ni", 3.7, 5.905, 23.323], ["Si", 4.651, 3.958, 24.105], ["Si", 0.271, 0.712, 24.105]], "upper_crystal": {"fills_the_heights_above_A": 24.584, "vectors_A": [[-5.111, 0.0, 0.0], [0.0, -6.4961, 0.0], [0.0, -1.7221, 2.8673]], "atoms_A": [["Ni", 6.253, 0.569, 20.108], ["Ni", 3.776, -2.679, 20.108], ["Ni", 1.221, -2.096, 20.458], ["Ni", 3.698, 1.152, 20.458], ["Si", 5.379, -2.322, 18.372], ["Si", 4.651, -0.796, 21.239], ["Si", 2.096, 0.795, 22.194], ["Si", 2.823, -0.731, 19.327]]}}, "run_times": ["r²SCAN relaxation between two leads, in our DFT code (96 atoms): 15 s on one H200.", "r²SCAN relaxation of a bicrystal and its third vector, in our DFT code, 4 runs (80 to 160 atoms): 22 to 162 s each on 32 vCPUs (AMD EPYC, Intel Xeon).", "r²SCAN relaxation between two leads, in our DFT code, 2 runs (96 to 192 atoms): 109 to 266 s each on 32 vCPUs (AMD EPYC).", "r²SCAN transmission in our DFT code, 3 runs (140 to 280 atoms): 1,315 to 5,629 s each on 32 vCPUs (AMD EPYC, AMD EPYC 9755).", "PBEsol transmission in our DFT code, 3 runs (140 to 280 atoms): 1,298 to 3,987 s each on 32 vCPUs (AMD EPYC 9755, Intel Xeon).", "LAK transmission in our DFT code, in which at least one calculation stopped for want of memory (280 atoms): 597 s on 32 vCPUs (Intel Xeon).", "LAK transmission in our DFT code, 2 runs (140 to 280 atoms): 76 to 288 s each on one H100.", "LAK transmission in our DFT code (140 atoms): 5,596 s on 32 vCPUs (Intel Xeon)."]}